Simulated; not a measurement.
{"formula": "Na2PuZr2S6", "space_group": "C2/m", "property": "magnetic ground state among collinear orders", "method": {"name": "r²SCAN", "program": "dft", "known_error": "On compounds of Ce, Yb and the actinides in our tests, it told rightly whether a magnet has a net moment or is an antiferromagnet in 29 of 41, and gave moments to 30 of 43 that have no magnetic order."}, "notes": ["The moments are spins alone, and a site's is that within a sphere whose radius is about 0.4 of its atom's shortest bond.", "The values with spin–orbit coupling rest on a further run, with no atom moved and the spins started along c. All the others leave it out. A small change in an actinide's spin doesn't show that the coupling matters little.", "A partly filled 5f shell has several states in r²SCAN, and a calculation can end in one that is up to 0.1 eV per atom above the lowest, with another gap and another ranking of the magnetic orders. In our tests, r²SCAN's volumes for metals with moments on plutonium ran from 6% too small to 10% too large.", "The moments on plutonium are the spins alone, without the orbital moment, which opposes the spin and is usually as large or larger. The real moments on plutonium, and their order, may be quite different, and in many such metals they vanish. With five 5f electrons plutonium's real moment is about 1 μB at most, and with six it is zero, so a larger spin here doesn't mean a larger real moment.", "DFT can miss strong correlation in the 5f bands of plutonium, so the real states at the Fermi level may be quite different.", "r²SCAN can give a metal moments that are too large, or that the real one lacks, and can choose the wrong order."], "caution": "Some of these results are doubtful; see the notes after them.", "structure": {"cell": {"a": 6.563, "b": 11.603, "c": 7.05, "beta": 108.13}, "sites": [["Na", "4g", 0, 0.1628, 0], ["Pu", "2c", 0, 0, 0.5], ["Zr", "4h", 0, 0.3345, 0.5], ["S", "4i", 0.28, 0, 0.2774], ["S", "8j", 0.2451, 0.1786, 0.7197]], "relaxed_in": "r²SCAN", "starting_structure": "a calculated one from the Alexandria database"}, "values": {"magnetic_order": "antiferromagnetic", "kind_of_order_is_decided_in_this_method": false, "net_moment_μB_per_formula_unit": 0.0, "site_moments_μB": {"Pu": [4.81, -4.81], "Zr": [0.19, -0.19]}, "with_spin_orbit": {"sizes_of_spin_moments_μB": {"Pu": 4.59, "Zr": 0.2}}, "without_it_on_the_same_k_points": {"sizes_of_spin_moments_μB": {"Pu": 4.81, "Zr": 0.19}}, "list_of_orders": [{"order": "the ground state's order (spins opposed in none of the Pu–Pu pairs at 6.56 Å, none at 6.67 Å and all at 7.05 Å)", "energy_meV_per_magnetic_atom": -1.2}, {"order": "parallel spins", "energy_meV_per_magnetic_atom": 0}, {"order": "spins opposed in none of the Pu–Pu pairs at 6.56 Å, half at 6.67 Å and all at 7.05 Å", "energy_meV_per_magnetic_atom": 12.6}, {"order": "spins opposed in none of the Pu–Pu pairs at 6.56 Å, all at 6.67 Å and all at 7.05 Å", "energy_meV_per_magnetic_atom": 29}, {"order": "spins opposed in all of the Pu–Pu pairs at 6.56 Å, half at 6.67 Å and all at 7.05 Å", "energy_meV_per_magnetic_atom": 45}]}, "ground_state": {"method": "r²SCAN", "program": "dft", "energy_above_hull_meV_per_atom": 30}, "notes_on_the_results": {"notes": ["By their coarse meshes of k-points, the list's energies can be several meV off.", "The magnetic order is undecided, since the lowest states are too close to rank with confidence. One of them has a net moment of 6.0 μB per formula unit, and the values are for another. Spins are parallel out to 6.67 Å, and opposed in all of the Pu–Pu pairs at 7.05 Å and in all at 8.00 Å. The spins form alternating (001) layers, 6.7 Å apart. With its spins parallel, the net moment is 6.00 μB per formula unit, which counts the spin outside the spheres too.", "This is the lowest state found from seven collinear starts. The list's distances and energies, per Pu, are from rougher runs with fewer k-points, on the structure relaxed from parallel spins. With the full k-points, and relaxed only where that promised a gain, this state lies 2.0 meV per Pu below parallel spins. Relaxing this order promised next to no gain, so its structure is the one to which the parallel start relaxed. The list leaves out further states, from +31 up."]}}